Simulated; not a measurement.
{"material": "amorphous Ta₀.₇Si₀.₃O₂.₃₅ on monolayer MoS₂", "family": "amorphous insulators on monolayer channels", "design": {"channel": "MoS2", "host": "Ta", "guest": "Si", "share": 0.3, "nitrogen": 0}, "what": "one cell of amorphous Ta₀.₇Si₀.₃O₂.₃₅", "formula": "Ta22O73Si9", "method": "Quenched from the melt with the learned potential PET-MAD, which also gave the vibrations, and relaxed with its cell in r²SCAN (our DFT code). The gap with vibrations is from one snapshot, so its difference from the gap at rest is noisy. A gap is at Γ. It passes over one filled level for every 20 anions, and up to as many empty ones that are spread over fewer than ten atoms. The optical permittivity is from r²SCAN in VASP.", "check_against_measurements": {"summary": "This method failed its check, against 20 barriers for holes by photoemission on MoS₂ and WS₂ of one or more layers. A change of insulator was 1.31 eV off (root mean square), where 0.5 was allowed and predicting no change gives 1.28. The values were 1.0 eV off, and the worst, one each of TiO₂ and ZnO, 2.5 eV. Three changes of channel on silica were 0.95 eV off, against 0.57. Six conduction edges by internal photoemission were from 0.4 eV too low to 1.4 eV too high. These figures are from before hydrogen was tethered to the anions in the melt. The channel's gap, which the barrier for electrons subtracts, is unchecked, as are the density, the permittivity and the bonds.", "properties": {}}, "caveats": ["By our own rule, a cell is partly crystallised if its cations' strongest Bragg peak is over half a perfect crystal's. Glassy ones have 0.15 to 0.4 of it, and some lie between.", "The hybrid's gaps of these glasses can miss those of real films by about 2 eV either way. Silica's is 9.9 eV against a measured 8.9 (Afanas'ev and Stesmans, 2000)."], "quench_ps": 14.1, "partly_crystallised": false, "density_g_cm3": 5.248, "optical_permittivity_zz": 3.191, "gap_ev": {"r2scan": 4.128, "hse06": 5.226, "dielectric_dependent_pbe0": 6.598, "dielectric_dependent_pbe0_with_vibrations": 6.054}, "cations": {"Si": {"anions_around": 4.0, "median_bond_angstrom": 1.626}, "Ta": {"anions_around": 5.273, "median_bond_angstrom": 1.927}}, "largest_force_left_ev_angstrom": 0.04, "structure_from_learned_potential": {"lattice_angstrom": [[11.953, 0.0, 0.0], [0.0, 11.953, 0.0], [0.0, 0.0, 11.953]], "sites_fractional": [["O", 0.2792, 0.7159, 0.8034], ["O", 0.3445, 0.1979, 0.3168], ["O", 0.136, 0.3167, 0.5941], ["O", 0.1368, 0.5424, 0.2795], ["O", 0.3797, 0.9307, 0.0731], ["O", 0.3927, 0.9181, 0.459], ["O", 0.6173, 0.9222, 0.035], ["O", 0.394, 0.5213, 0.8546], ["Ta", 0.6045, 0.6422, 0.5949], ["O", 0.3283, 0.082, 0.8701], ["Ta", 0.808, 0.7327, 0.4372], ["O", 0.7263, 0.8747, 0.8096], ["O", 0.8709, 0.1324, 0.3771], ["Ta", 0.8986, 0.9941, 0.3043], ["O", 0.6483, 0.6667, 0.7393], ["O", 0.8639, 0.0287, 0.6707], ["Ta", 0.2973, 0.4968, 0.2847], ["O", 0.9999, 0.1406, 0.5449], ["O", 0.7362, 0.7924, 0.5823], ["O", 0.9493, 0.2939, 0.1687], ["Si", 0.624, 0.3158, 0.6894], ["Ta", 0.3687, 0.759, 0.447], ["Ta", 0.897, 0.4708, 0.99], ["O", 0.7948, 0.7709, 0.9946], ["O", 0.864, 0.322, 0.9761], ["O", 0.9865, 0.5178, 0.8656], ["Ta", 0.1689, 0.7842, 0.6869], ["O", 0.1018, 0.8534, 0.5579], ["O", 0.3579, 0.6123, 0.3715], ["O", 0.2208, 0.8203, 0.3677], ["Si", 0.1365, 0.9058, 0.4379], ["O", 0.784, 0.0922, 0.0229], ["O", 0.6282, 0.9992, 0.6052], ["O", 0.5459, 0.3799, 0.7812], ["O", 0.0179, 0.1404, 0.9565], ["O", 0.5415, 0.2962, 0.5789], ["Si", 0.8759, 0.5971, 0.2224], ["O", 0.1561, 0.6236, 0.9716], ["O", 0.2839, 0.7309, 0.5733], ["Si", 0.9447, 0.2224, 0.4519], ["O", 0.5089, 0.0973, 0.4415], ["O", 0.3372, 0.1801, 0.5363], ["O", 0.4943, 0.5368, 0.6399], ["Ta", 0.0365, 0.3895, 0.2516], ["Ta", 0.7485, 0.6908, 0.8641], ["Si", 0.4433, 0.4598, 0.7422], ["Si", 0.3639, 0.989, 0.7741], ["O", 0.2671, 0.9193, 0.7177], ["O", 0.2129, 0.1776, 0.0924], ["O", 0.8204, 0.5346, 0.1161], ["Ta", 0.3047, 0.633, 0.9257], ["O", 0.0829, 0.647, 0.7004], ["Ta", 0.5024, 0.8371, 0.9691], ["Ta", 0.0531, 0.9865, 0.8858], ["O", 0.9104, 0.2511, 0.7132], ["O", 0.8164, 0.8922, 0.3977], ["O", 0.4197, 0.1686, 0.0855], ["O", 0.9434, 0.6985, 0.4727], ["O", 0.7724, 0.5455, 0.9116], ["O", 0.9221, 0.939, 0.9508], ["O", 0.034, 0.4809, 0.0894], ["O", 0.0545, 0.0799, 0.7544], ["Ta", 0.1256, 0.6232, 0.1324], ["Si", 0.9718, 0.5803, 0.744], ["O", 0.2982, 0.0033, 0.2628], ["O", 0.8764, 0.6772, 0.7658], ["O", 0.0342, 0.934, 0.3519], ["O", 0.4539, 0.9057, 0.838], ["O", 0.7886, 0.6741, 0.289], ["Si", 0.9596, 0.1298, 0.6734], ["O", 0.7123, 0.5992, 0.4948], ["O", 0.0763, 0.8547, 0.7991], ["O", 0.9332, 0.4778, 0.6613], ["O", 0.5129, 0.7402, 0.516], ["O", 0.4177, 0.7894, 0.2746], ["O", 0.953, 0.0759, 0.1748], ["O", 0.1719, 0.977, 0.9884], ["Ta", 0.3468, 0.0645, 0.4148], ["O", 0.1813, 0.7741, 0.1489], ["O", 0.9258, 0.494, 0.2985], ["Ta", 0.3032, 0.8579, 0.2064], ["O", 0.8104, 0.9204, 0.1832], ["Ta", 0.3282, 0.2616, 0.1819], ["O", 0.9796, 0.6755, 0.1784], ["O", 0.737, 0.3879, 0.6735], ["O", 0.5908, 0.7214, 0.93], ["O", 0.3391, 0.394, 0.6878], ["O", 0.1959, 0.3554, 0.2163], ["Ta", 0.746, 0.9247, 0.6667], ["Ta", 0.7798, 0.9264, 0.034], ["Ta", 0.5323, 0.1329, 0.592], ["Ta", 0.2758, 0.3269, 0.5578], ["O", 0.0341, 0.2888, 0.3747], ["Si", 0.8673, 0.3608, 0.6414], ["O", 0.6461, 0.1836, 0.7075], ["O", 0.3884, 0.7297, 0.0163], ["O", 0.2814, 0.4099, 0.4236], ["O", 0.4051, 0.3986, 0.2111], ["O", 0.1981, 0.0244, 0.4604], ["Ta", 0.9122, 0.1786, 0.0567], ["O", 0.8683, 0.317, 0.5121], ["Ta", 0.3044, 0.0702, 0.0241], ["O", 0.4317, 0.0657, 0.6888], ["O", 0.284, 0.5687, 0.1356]]}, "structure_after_r2scan": {"lattice_angstrom": [[12.331, -0.149, 0.096], [-0.149, 11.855, 0.042], [0.096, 0.042, 11.693]], "sites_fractional": [["O", 0.2853, 0.7107, 0.8065], ["O", 0.3397, 0.2066, 0.3148], ["O", 0.1286, 0.3567, 0.6066], ["O", 0.1399, 0.5512, 0.2671], ["O", 0.3739, 0.9391, 0.0639], ["O", 0.3793, 0.9262, 0.465], ["O", 0.6219, 0.9173, 0.0425], ["O", 0.3867, 0.5103, 0.8631], ["Ta", 0.5985, 0.6383, 0.5888], ["O", 0.3207, 0.0927, 0.8553], ["Ta", 0.8001, 0.713, 0.4496], ["O", 0.7628, 0.8544, 0.7579], ["O", 0.8828, 0.1246, 0.3945], ["Ta", 0.9057, 0.9888, 0.3143], ["O", 0.6685, 0.6304, 0.7288], ["O", 0.87, 0.0395, 0.6553], ["Ta", 0.2938, 0.504, 0.2741], ["O", 0.0213, 0.1569, 0.5534], ["O", 0.6958, 0.7782, 0.5654], ["O", 0.958, 0.2883, 0.1714], ["Si", 0.6261, 0.3077, 0.7086], ["Ta", 0.3669, 0.7673, 0.4443], ["Ta", 0.8903, 0.4707, 0.9893], ["O", 0.7804, 0.7745, 0.9901], ["O", 0.8565, 0.3172, 0.9814], ["O", 0.9869, 0.5127, 0.8679], ["Ta", 0.1771, 0.7758, 0.6929], ["O", 0.1025, 0.8391, 0.5615], ["O", 0.3513, 0.6262, 0.3498], ["O", 0.2189, 0.8173, 0.3625], ["Si", 0.1336, 0.8933, 0.4379], ["O", 0.785, 0.0837, 0.0382], ["O", 0.6535, 0.0111, 0.5802], ["O", 0.5442, 0.3826, 0.7858], ["O", 0.0122, 0.1378, 0.9614], ["O", 0.5731, 0.2901, 0.5796], ["Si", 0.8861, 0.6005, 0.2208], ["O", 0.1535, 0.6309, 0.9583], ["O", 0.2825, 0.7274, 0.5722], ["Si", 0.9521, 0.2258, 0.4609], ["O", 0.4857, 0.1155, 0.4497], ["O", 0.2883, 0.1888, 0.5318], ["O", 0.4822, 0.5444, 0.6496], ["Ta", 0.0411, 0.3964, 0.2472], ["Ta", 0.7574, 0.6978, 0.8433], ["Si", 0.4407, 0.4547, 0.7474], ["Si", 0.363, 0.9956, 0.7653], ["O", 0.2701, 0.9168, 0.716], ["O", 0.2138, 0.1833, 0.0852], ["O", 0.8219, 0.5335, 0.1225], ["Ta", 0.3091, 0.6266, 0.936], ["O", 0.091, 0.6374, 0.7021], ["Ta", 0.5083, 0.8445, 0.9596], ["Ta", 0.0497, 0.9751, 0.8956], ["O", 0.9221, 0.2489, 0.7289], ["O", 0.8319, 0.8891, 0.4559], ["O", 0.4135, 0.177, 0.076], ["O", 0.9172, 0.6706, 0.5127], ["O", 0.7804, 0.5532, 0.9118], ["O", 0.9228, 0.9295, 0.9728], ["O", 0.0281, 0.4815, 0.088], ["O", 0.0516, 0.0684, 0.761], ["Ta", 0.1224, 0.6315, 0.1172], ["Si", 0.9774, 0.5761, 0.7433], ["O", 0.2919, 0.0126, 0.2622], ["O", 0.8919, 0.6777, 0.7644], ["O", 0.0292, 0.9118, 0.3534], ["O", 0.455, 0.9265, 0.836], ["O", 0.8065, 0.6816, 0.2913], ["Si", 0.9692, 0.1314, 0.6789], ["O", 0.6945, 0.5817, 0.4829], ["O", 0.0838, 0.8459, 0.8105], ["O", 0.9292, 0.4749, 0.6639], ["O", 0.5009, 0.73, 0.5066], ["O", 0.4189, 0.8109, 0.2718], ["O", 0.9516, 0.0683, 0.1858], ["O", 0.1693, 0.9809, 0.9918], ["Ta", 0.3295, 0.076, 0.4218], ["O", 0.1892, 0.7767, 0.1395], ["O", 0.9361, 0.5015, 0.3009], ["Ta", 0.303, 0.8687, 0.2044], ["O", 0.8021, 0.9094, 0.215], ["Ta", 0.325, 0.2674, 0.175], ["O", 0.9809, 0.6829, 0.1633], ["O", 0.745, 0.3675, 0.7023], ["O", 0.5974, 0.7498, 0.8893], ["O", 0.348, 0.379, 0.6872], ["O", 0.1945, 0.3596, 0.2135], ["Ta", 0.7709, 0.9234, 0.6152], ["Ta", 0.7794, 0.9194, 0.0565], ["Ta", 0.5502, 0.1275, 0.5932], ["Ta", 0.2609, 0.3419, 0.5588], ["O", 0.0325, 0.3002, 0.3788], ["Si", 0.869, 0.353, 0.6565], ["O", 0.6229, 0.1751, 0.7416], ["O", 0.4068, 0.7288, 0.01], ["O", 0.2785, 0.424, 0.4186], ["O", 0.3985, 0.4089, 0.199], ["O", 0.1855, 0.0174, 0.4558], ["Ta", 0.9092, 0.1795, 0.0592], ["O", 0.8673, 0.3076, 0.5247], ["Ta", 0.3019, 0.0765, 0.0132], ["O", 0.4278, 0.0675, 0.6681], ["O", 0.2782, 0.568, 0.1071]]}, "run_times": ["r²SCAN and HSE06 on the channel in our DFT code, 2 runs (3 to 12 atoms): 8 to 30 s each on 16 vCPUs (AMD EPYC, Intel Xeon).", "melt, quench and vibrations of the glass with PET-MAD, 6 runs (104 atoms): 1,249 to 1,874 s each on 4 vCPUs (AMD EPYC, Intel Xeon).", "r²SCAN relaxation of the glass in our DFT code, 6 runs (104 atoms): 142 to 403 s each on 16 vCPUs (AMD EPYC, Intel Xeon).", "levels of the glass in our DFT code, once with HSE06 and twice with dielectric-dependent PBE0, 6 runs (104 atoms): 232 to 567 s each on 16 vCPUs (AMD EPYC, Intel Xeon).", "melt and quench of the film with PET-MAD, 16 runs (126 atoms): 1,244 to 2,056 s each on 4 vCPUs (AMD EPYC, Intel Xeon).", "relaxation of the sheet on the film with PET-MAD and D3, 16 runs (162 atoms): 260 to 736 s each on 4 vCPUs (AMD EPYC, Intel Xeon).", "r²SCAN+rVV10 relaxation of the stack in our DFT code, 16 runs (162 atoms): 72 to 241 s each on 16 vCPUs (AMD EPYC, Intel Xeon)."]}